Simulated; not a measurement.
{"formula": "InGaAlSb3", "space_group": "Imm2", "property": "Seebeck coefficient against doping and temperature", "of": {"carriers": "electrons"}, "method": {"name": "Boltzmann equation at a constant relaxation time, on HSE06's bands with spin–orbit coupling, as our own script fitted them to its levels and r²SCAN's", "program": "The DFT code and BoltzTraP2 26.3.1", "known_error": "In our tests on 16 doped crystals with gaps under 1 eV in r²SCAN, it missed 66 measured coefficients by 20 μV/K in the median, and nine in ten by under 70. Our checks add no k-points between the lines that a note describes, so a value can occasionally be off by several times what they show, above all where many bands cross near an edge, as in a supercell."}, "notes": ["Each mass is that of one parabolic band with as many electrons and the same conductivity or Seebeck coefficient. Those are of the electrons alone, and count the undoped crystal's own among them.", "The values without an axis are for grains of all orientations side by side.", "While one sign of carrier conducts, the coefficient depends on how the relaxation time changes with energy, and not on its length. The second set of values has scattering in proportion to the density of states, which in doped crystals missed measurements by more, nearly always falling short, and sometimes had the wrong sign.", "The highest power factor is sought among the dopings of 10¹⁷ to 10²¹ per cm³ that give the coefficient the carriers' own sign, and leave the Fermi level within 0.5 eV of the gap.", "Doping only moves the Fermi level in the static crystal's bands, which is crude at 10²¹ per cm³. Phonon drag and polarons are left out, and whether the crystal can be so doped or so heated isn't calculated.", "The remaining notes are on the crystal's structure and ground state.", "Without spin–orbit coupling, a narrow gap in r²SCAN+rVV10 of a compound of Sb, Te, Hg or Tl can be too wide as well as too narrow.", "With spin–orbit coupling a gap in r²SCAN+rVV10 is usually too narrow, so it needn't be nearer the real one than the gap without."], "caution": "Some of these results are doubtful; see the notes after them.", "structure": {"cell": {"a": 4.417, "b": 4.424, "c": 18.834}, "sites": [["In", "2a", 0, 0, 0], ["Ga", "2a", 0, 0, 0.3305], ["Al", "2a", 0, 0, 0.6705], ["Sb", "2b", 0, 0.5, 0.2509], ["Sb", "2b", 0, 0.5, 0.5911], ["Sb", "2b", 0, 0.5, 0.9095]], "relaxed_in": "r²SCAN+rVV10", "starting_structure": "a calculated one from the Materials Project"}, "values": {"net_doping_per_cm3": [1e+18, 1e+19, 1e+20, 1e+21], "seebeck_coefficient_microvolt_per_K": {"300 K": [-160, -112, -96, null], "600 K": [-358, -240, -150, null], "900 K": [-495, -337, -194, null]}, "seebeck_coefficient_with_scattering_by_density_of_states_microvolt_per_K": {"300 K": [-99, 25, -21, null], "600 K": [-200, -43, 3, null], "900 K": [-297, -120, -15, null]}, "seebeck_coefficient_by_axis_microvolt_per_K": {"a": {"300 K": [-164, -125, -91, null], "600 K": [-371, -250, -148, null], "900 K": [-507, -344, -195, null]}, "b": {"300 K": [-159, -102, -103, null], "600 K": [-352, -237, -156, null], "900 K": [-494, -338, -198, null]}, "c": {"300 K": [-157, -104, -95, null], "600 K": [-346, -230, -146, null], "900 K": [-479, -326, -187, null]}}, "conductivity_over_relaxation_time_1e18_per_ohm_m_s": {"300 K": [0.37, 2.5, 16, null], "600 K": [0.26, 2.1, 15, null], "900 K": [0.19, 1.7, 14, null]}, "conductivity_over_relaxation_time_by_axis_1e18_per_ohm_m_s": {"a": {"300 K": [0.41, 3.0, 21, null], "600 K": [0.3, 2.5, 20, null], "900 K": [0.23, 2.1, 18, null]}, "b": {"300 K": [0.39, 2.5, 16, null], "600 K": [0.26, 2.1, 15, null], "900 K": [0.19, 1.7, 14, null]}, "c": {"300 K": [0.32, 1.9, 12, null], "600 K": [0.21, 1.6, 11, null], "900 K": [0.14, 1.3, 10, null]}}, "undoped_seebeck_coefficient_microvolt_per_K": {"600 K": -402, "900 K": -274}, "undoped_seebeck_coefficient_with_scattering_by_density_of_states_microvolt_per_K": {"600 K": -605, "900 K": -398}, "undoped_seebeck_coefficient_by_axis_microvolt_per_K": {"a": {"600 K": -464, "900 K": -338}, "b": {"600 K": -382, "900 K": -259}, "c": {"600 K": -345, "900 K": -201}}, "undoped_conductivity_over_relaxation_time_1e18_per_ohm_m_s": {"600 K": 0.0019, "900 K": 0.044}, "undoped_conductivity_over_relaxation_time_by_axis_1e18_per_ohm_m_s": {"a": {"600 K": 0.0021, "900 K": 0.051}, "b": {"600 K": 0.0019, "900 K": 0.045}, "c": {"600 K": 0.0016, "900 K": 0.036}}, "undoped_carriers_of_each_sign_per_cm3": {"600 K": 5400000000000000.0, "900 K": 1.7e+17}, "fermi_level_above_the_conduction_band_bottom_eV": {"300 K": [0.04, 0.17, 0.3, null], "600 K": [-0.03, 0.11, 0.27, null], "900 K": [-0.16, 0.02, 0.23, null]}, "conductivity_mass_in_electron_masses": {"300 K": [0.075, 0.11, 0.17, null], "600 K": [0.11, 0.14, 0.18, null], "900 K": [0.16, 0.17, 0.2, null]}, "seebeck_mass_in_electron_masses": {"300 K": [0.067, 0.19, 0.74, null], "600 K": [0.17, 0.31, 0.66, null], "900 K": [0.39, 0.46, 0.65, null]}, "highest_power_factor_over_relaxation_time_1e10_W_per_m_K2_s": {"300 K": 15, "600 K": 35, "900 K": 59}, "doping_at_that_power_factor_per_cm3": {"300 K": 9e+19, "600 K": 1e+20, "900 K": 2e+20}, "seebeck_coefficient_at_that_power_factor_microvolt_per_K": {"300 K": -101, "600 K": -134, "900 K": -142}, "gap_of_these_bands_eV": 0.72}, "ground_state": {"method": "r²SCAN+rVV10", "program": "dft", "energy_above_hull_meV_per_atom": 13, "magnetic_order": "none"}, "notes_on_the_results": {"notes": ["The bands are r²SCAN's, corrected by a fit to HSE06's own levels at 57 k-points. Near the edges the fit misses a point that is left out of it by about 3 meV, on average.", "The bands have a gap of 0.72 eV, against a gap of 0.44 eV in r²SCAN with spin–orbit coupling.", "Within 0.3 eV of their bottom, the conduction bands have minima at Γ (one valley), at a point near k = (0, 0.37, 0.99) (2 valleys, 0.19 eV higher), at a point near k = (0.38, 0, 1) (2 valleys, with one spin, 0.25 eV higher) and at a point near k = (0.37, 0, 0.99) (2 valleys, with one spin, 0.28 eV higher). Here k is in the reciprocal axes of the conventional cell. Valleys with a barrier of under 15 meV between them count as one. Where the coupling parts the spins, a valley that is named for a point may lie beside it. Where two bands cross, the interpolation can make the crossing look like a valley.", "The sums count the calculated bands' states within 1.2 eV of the band edges, with BoltzTraP2's limit on the Fermi function's argument (fd._FD_XMAX) set to 60. For the second set, our script finds the mean squared velocity at each energy in bins of 0.005 meV, on up to eight randomly shifted k-meshes.", "BoltzTraP2 interpolated the bands from 995 k-points that symmetry leaves distinct, and misses further points near the edges by about 1 meV. The crystal's lattice planes lie up to 9.4 Å apart, so each k-point near a band edge was put on a line of 16 across the zone, at right angles to those planes. As a check, the sums were repeated with lines of half as many, and with a Fourier series that is smoother from one line to the next, each time with other random shifts. That changes the given tables of Seebeck coefficients and conductivities by 1% or less, with a coefficient's size taken as at least 86 μV/K and at most 500.", "The undoped crystal's own electrons and holes change the coefficient by 10 μV/K or more up to 10¹⁸ per cm³ at 900 K, and the second set's often at heavier doping and lower temperature too. Those values hang on the gap, and on giving electrons and holes the same relaxation time.", "The undoped values hang on the gap, and the coefficient above all on the assumption that electrons and holes have the same relaxation time. At 600 K they hold only for a perfect crystal, since a real one's defects can outnumber so few carriers. At 300 K so few carriers cross the gap that they aren't given.", "A null Seebeck coefficient at one doping is where the Fermi level would lie over 0.5 eV beyond the gap, which wasn't calculated."]}, "run_times": {"this_property": ["r²SCAN single point, 2 runs (6 atoms): 11 s (48 k-points) and 31 s (200 k-points) on 4 vCPUs (AMD EPYC).", "r²SCAN single point with band energies, 2 runs (6 atoms, 147 k-points): 13 s (bands at 4 k-points) and 29 s (bands at 110 k-points) on 4 vCPUs (AMD EPYC).", "r²SCAN+SOC single point with band energies, 9 runs (6 atoms, 100 k-points): from 18 s (bands at 49 k-points) to 84 s (bands at 152 k-points) on 16 vCPUs, summing to 8.1 min.", "r²SCAN+SOC single point with band energies (6 atoms, 100 k-points, bands at 9 k-points): 37 s on 4 vCPUs (AMD EPYC).", "Gaussian-process model of a hybrid's correction to the bands, 3 runs: 1 s each on 4 vCPUs (Intel Xeon), summing to 3 s.", "HSE06+SOC single point with band energies, 2 runs (6 atoms, 25 k-points, light settings): 3.2 min (bands at 20 k-points) and 3.6 min (bands at 28 k-points) on 16 vCPUs (AMD EPYC).", "BoltzTraP2, band interpolation and Boltzmann transport, 3 runs (6 atoms, 12 bands): from 32 s to 60 s (both of those: 995 irreducible k-points) on 4 vCPUs (AMD EPYC), summing to 2.2 min.", "BoltzTraP2, band interpolation and search for valleys (6 atoms, 12 bands, 242 irreducible k-points): 16 s on 4 vCPUs (AMD EPYC).", "Together these used 4.3 vCPU-hours."]}}